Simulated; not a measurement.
{"formula": "K2LiInF6", "space_group": "Fm-3m", "property": "orbital make-up of the electronic states", "method": {"name": "r²SCAN, with Löwdin's projections of the states", "program": "our DFT code", "known_error": "In our tests on 61 crystals, our DFT code and VASP agreed within 0.05 eV on a centre and 1 point on a share nine times in ten, but another choice of orbitals often changes a share by 10 to 60% of itself, and typically moves a centre by 0.1 eV, or by 0.3 for an early metal's d and 0.7 for a metal's p."}, "notes": ["Our DFT code projects the states on free atoms' orbitals, made orthogonal by Löwdin's method, and our own script averages over energy, so counts and shares are approximate.", "A shell's centre is the mean energy of the middle 80% of its filled states, over all its element's atoms, and its marks are the means around their 10% and 90% points. Its count includes its share of the bonds, so a formally empty shell has one too.", "What a shell has below the lowest energy that is counted, as in the 2s bands of N, O and F, is left out, so its count can be short.", "Energies are from the valence-band top, and states are counted down to −12 eV, or −17 for K 3p and In 5s. A shell may have gaps between its marks, so its centre is a mean and needn't be a level. Weight in a distant band can pull a mark far out, and the centre too.", "The shares of the highest filled and the lowest empty state are means over any states that are degenerate with them. Those within 0.3 eV can differ, since a flatter band nearby can outweigh that state.", "These states are calculated without spin–orbit coupling, which would split In 5p.", "The remaining notes are on the crystal's structure and ground state.", "The gap of a halide in r²SCAN is typically 25 to 35% too narrow, by our tests."], "caution": "Some of these results are doubtful; see the notes after them.", "values": {"filled_shells": {"K 3p": {"electrons_per_atom": 6.0, "centre_eV": -9.37, "lower_mark_eV": -9.4, "upper_mark_eV": -9.3}, "In 5s": {"electrons_per_atom": 0.4, "centre_eV": -3.74, "lower_mark_eV": -4.0, "upper_mark_eV": -3.6}, "In 5p": {"electrons_per_atom": 0.6, "centre_eV": -2.06, "lower_mark_eV": -4.9, "upper_mark_eV": -1.0}, "F 2p": {"electrons_per_atom": 5.7, "centre_eV": -0.93, "lower_mark_eV": -2.5, "upper_mark_eV": -0.2}}, "shares_within_0.3_eV_of_the_valence_band_top_percent": {"F 2p": 97, "the rest": 2}, "shares_within_0.3_eV_of_the_conduction_band_bottom_percent": {"In 5s": 31, "F 2p": 12, "the rest": 57}, "shares_of_the_highest_filled_state_percent": {"F 2p": 100}, "shares_of_the_lowest_empty_state_percent": {"In 5s": 28, "F 2p": 10, "the rest": 62}}, "structure": {"cell": {"a": 8.207}, "sites": [["K", "8c", 0.25, 0.25, 0.25], ["Li", "4a", 0, 0, 0], ["In", "4b", 0.5, 0.5, 0.5], ["F", "24e", 0.2477, 0, 0]], "relaxed_in": "r²SCAN", "starting_structure": "a calculated one from the Materials Project"}, "ground_state": {"method": "r²SCAN", "program": "our DFT code", "energy_above_hull_meV_per_atom": 0, "magnetic_order": "none"}, "notes_on_the_results": {"notes": ["The highest energy at which K 3p holds most of the states is −9.25 eV, and the next band begins 5.10 eV above that.", "The rest of the states lies in shells that aren't named, such as most elements' outer s, or in no orbital, as between the atoms. At the conduction-band bottom it is so large that the named shells are a poor description. Most metals' empty p shells aren't projected on, so their neighbours' counts and shares take in part of that weight."]}, "run_times": {"this_property": ["Our DFT code, r²SCAN single point with density of states (10 atoms, 6×6×6 k-mesh, 12×12×12 k-mesh for the density of states): 5 s on 16 vCPUs (AMD EPYC)."]}}